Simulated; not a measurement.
{"formula": "CdZn4Se5", "space_group": "R3m", "property": "refractive index and optical absorption", "method": {"name": "r²SCAN by independent particles, moved to HSE06's gap, without excitons, local fields, phonons or spin–orbit coupling", "program": "dft", "known_error": "In our tests on 54 crystals with direct gaps over 1.2 eV, it missed the refractive index measured below the gap by 3% on average, while Abbe numbers were about a quarter too high, and absorption near the edge was often only half the measured."}, "notes": ["The onsets share the error of HSE06's gap. In our tests on 150 semiconductors to which it gave 1 to 4 eV, HSE06 missed the measured gap by 0.3 eV on average, and was up to about 1 eV too narrow in ionic ones.", "The remaining notes are on the crystal's structure and ground state.", "The gap in r²SCAN is typically 20 to 30% too narrow, by our tests."], "caution": "Some of these results are doubtful; see the notes after them.", "values": {"refractive_index_at_long_wavelengths": 2.48, "electronic_permittivity": 6.14, "refractive_index_at_589_nm": 2.72, "refractive_index_at_589_nm_by_polarisation": {"across c": 2.7, "along c": 2.75}, "birefringence_at_long_wavelengths": 0.021, "birefringence_at_589_nm": 0.055, "abbe_number": null, "onset_of_direct_absorption_at_1_per_μm_eV": 2.02, "onset_above_band_gap_eV": 0.11, "onset_of_direct_absorption_at_10_per_μm_eV": 3.4, "direct_absorption_at_589_nm_per_μm": 1.3, "efficiency_of_an_ideal_solar_cell_0.5_μm_thick_by_direct_absorption_percent": 20.8}, "structure": {"cell": {"a": 4.061, "c": 50.14}, "sites": [["Cd", "3a", 0, 0, 0], ["Zn", "3a", 0, 0, 0.1979], ["Zn", "3a", 0, 0, 0.4018], ["Zn", "3a", 0, 0, 0.5958], ["Zn", "3a", 0, 0, 0.7998], ["Se", "3a", 0, 0, 0.0526], ["Se", "3a", 0, 0, 0.2468], ["Se", "3a", 0, 0, 0.4507], ["Se", "3a", 0, 0, 0.6445], ["Se", "3a", 0, 0, 0.8487]], "relaxed_in": "r²SCAN", "starting_structure": "a calculated one from the Alexandria database"}, "ground_state": {"method": "r²SCAN", "program": "dft", "energy_above_hull_meV_per_atom": 17, "magnetic_order": "none"}, "notes_on_the_results": {"notes": ["Every transition is moved up by 0.51 eV, which makes the least direct gap 1.91 eV, as in HSE06. That is also its band gap.", "The transition across r²SCAN's least direct gap, at Γ, is allowed: its Kane energy 2|p|²/m is 4.09 eV, as a mean over polarisations (6.1 across c and 0.00 along c). That is summed over the 2 transitions within about 0.03 eV of the lowest.", "Some polarisation reaches 1 per μm at 1.96 eV, and at 2.17 eV all of them do, a spread of 0.21 eV. By axis, it is first reached at 1.96 eV across c and 2.17 eV along c.", "Up to 9 eV, the mean ε₂, smoothed, has peaks of 15 at 6.2 eV and 8.1 at 8.0 eV.", "Light of 589 nm lies above the direct gap, so the index there is the real part of a complex one, which we haven't tested and which can change fast with the wavelength. The mean index rises by 0.0951 from 656 to 486 nm, for an Abbe number of 18.1, which doesn't count, since the crystal absorbs at or near those wavelengths.", "Sunlight (AM1.5G) offers 16.8 mA/cm² above the band gap of 1.91 eV, of which a film 500 nm thick on a mirror, with no reflection at its front, absorbs 14.1. With only the radiative loss of a perfect absorber with that gap, a film's efficiency would be 20.8%.", "Spin–orbit coupling, which is left out, narrows the least direct gap by 0.15 eV, and may move the onsets by as much.", "The remaining notes are on the crystal's structure and ground state.", "Another structure of this formula, one from the Materials Project in space group I-4m2, lies 8 meV per atom below the crystal."]}, "run_times": {"this_property": ["HSE06 single point (10 atoms, 100 k-points): 38 s on 16 vCPUs (AMD EPYC).", "r²SCAN single point with independent-particle optics, 2 runs (10 atoms, 100 k-points): 24 s (1 k-point for the optics, 16 empty bands) and 4.9 min (45 empty bands) on 4 vCPUs (AMD EPYC).", "Together these used 31 vCPU-minutes."]}}